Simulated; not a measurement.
{"formula": "Mg2In6Bi", "space_group": "C2/m", "property": "electric field gradients and quadrupole couplings", "method": {"name": "r²SCAN", "program": "dft", "known_error": "In our tests on 74 crystals, 83 quadrupole couplings of various elements lay typically 10% from the measured ones, and within 25% four times in five, though small ones can be far off."}, "notes": ["The gradients are for atoms at rest. Vzz is the tensor's principal value of largest size. A coupling is the size of eQVzz/h, for the isotope's tabulated quadrupole moment Q (Stone, IAEA, INDC(NDS)-0833, 2021, and for Bi arXiv:2503.19488). A site's number counts its element's sites in the structure's order. The gradients are calculated with harder PAW data than usual, which can change the gradients at elements other than Bi by about a tenth.", "Spin–orbit coupling is left out, which can move the gradients at and beside In and Bi. In our tests it moved some heavy elements' by next to nothing, and Bi's in Bi₂Se₃ by over half."], "caution": "Some of these results are doubtful; see the notes after them.", "values": {"sites": {"Mg": {"Vzz_1e21_V_per_m2": 0.33, "asymmetry": 0.64, "isotope": "25Mg", "quadrupole_coupling_size_MHz": 1.58, "highest_NQR_line_MHz": 0.443}, "In1": {"Vzz_1e21_V_per_m2": -4.06, "asymmetry": 0.71, "isotope": "115In", "quadrupole_coupling_size_MHz": 75.8, "highest_NQR_line_MHz": 12.1}, "In2": {"Vzz_1e21_V_per_m2": -0.88, "asymmetry": 0.27, "isotope": "115In", "quadrupole_coupling_size_MHz": 16.4, "highest_NQR_line_MHz": 2.72}, "In3": {"Vzz_1e21_V_per_m2": -4.35, "asymmetry": 0.31, "isotope": "115In", "quadrupole_coupling_size_MHz": 81.2, "highest_NQR_line_MHz": 13.4}, "Bi": {"Vzz_1e21_V_per_m2": -33.4, "asymmetry": 0.25, "Vzz_axis": "at 33° to its shortest bond (to Mg)", "isotope": "209Bi", "quadrupole_coupling_size_MHz": 341, "highest_NQR_line_MHz": 56.5}}}, "structure": {"cell": {"a": 13.754, "b": 3.365, "c": 10.327, "beta": 105.38}, "sites": [["Mg", "4i", 0.3392, 0, 0.7711], ["In", "4i", 0.004, 0, 0.3418], ["In", "4i", 0.3237, 0, 0.1179], ["In", "4i", 0.3279, 0, 0.4345], ["Bi", "2a", 0, 0, 0]], "relaxed_in": "r²SCAN", "starting_structure": "a calculated one from the Alexandria database"}, "ground_state": {"method": "r²SCAN", "program": "dft", "energy_above_hull_meV_per_atom": 83, "magnetic_order": "none"}, "notes_on_the_results": {"notes": ["By Löwdin's projections, Bi's p orbital along the axis of Vzz holds 1.36 electrons, and the two across it 1.04 each on average. These counts move charge from anions to cations, so they compare only between sites with like neighbours, and to about 0.03 electron. In our tests such counts followed large changes of a gradient, but not always those of about 10%.", "At Mg, In1, In2 and In3, a coarser mesh of k-points may change the gradient by up to a quarter, or by 0.04 × 10²¹ V/m² where it is small."]}, "run_times": {"this_property": ["r²SCAN single point with electric field gradients, 2 runs (9 atoms, 800 eV cutoff): 51 s (960 k-points) and 1.7 min (1,920 k-points) on 16 vCPUs (AMD EPYC).", "r²SCAN single point (9 atoms, 400 k-points): 15 s on 16 vCPUs (AMD EPYC).", "Together these used 45 vCPU-minutes."]}}